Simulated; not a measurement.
{"formula": "Cd4AsTe2I", "space_group": "I-42m", "property": "refractive index and optical absorption", "method": {"name": "r²SCAN+rVV10 by independent particles, moved to HSE06's gap, without excitons, local fields, phonons or spin–orbit coupling", "program": "dft", "known_error": "In our tests on 54 crystals with direct gaps over 1.2 eV, it missed the refractive index measured below the gap by 3% on average, while Abbe numbers were about a quarter too high, and absorption near the edge was often only half the measured."}, "notes": ["If p, d or f levels of Te and I form a band edge, spin–orbit coupling mixes them, which can shrink the spread between polarisations.", "The onsets share the error of HSE06's gap. In our tests on 150 semiconductors to which it gave 1 to 4 eV, HSE06 missed the measured gap by 0.3 eV on average, and was up to about 1 eV too narrow in ionic ones.", "The remaining notes are on the crystal's structure and ground state.", "Without spin–orbit coupling, a narrow gap in r²SCAN+rVV10 of a compound of Sb, Te, Hg or Tl can be too wide as well as too narrow.", "With spin–orbit coupling a gap in r²SCAN+rVV10 is usually too narrow, so it needn't be nearer the real one than the gap without."], "caution": "Some of these results are doubtful; see the notes after them.", "values": {"refractive_index_at_long_wavelengths": 2.65, "electronic_permittivity": 7.02, "refractive_index_at_589_nm": 2.96, "refractive_index_at_589_nm_by_polarisation": {"across c": 2.95, "along c": 3.0}, "birefringence_at_long_wavelengths": 0.008, "birefringence_at_589_nm": 0.053, "abbe_number": null, "onset_of_direct_absorption_at_1_per_μm_eV": 1.56, "onset_above_band_gap_eV": 0.05, "onset_of_direct_absorption_at_10_per_μm_eV": 2.71, "direct_absorption_at_589_nm_per_μm": 5.3, "efficiency_of_an_ideal_solar_cell_0.5_μm_thick_by_direct_absorption_percent": 29.6}, "structure": {"cell": {"a": 6.471, "c": 12.959}, "sites": [["Cd", "8i", 0.2165, 0.2165, 0.125], ["As", "2a", 0, 0, 0], ["Te", "4d", 0, 0.5, 0.25], ["I", "2b", 0, 0, 0.5]], "relaxed_in": "r²SCAN+rVV10", "starting_structure": "a calculated one from the Alexandria database"}, "ground_state": {"method": "r²SCAN+rVV10", "program": "dft", "energy_above_hull_meV_per_atom": 15, "magnetic_order": "none"}, "notes_on_the_results": {"notes": ["Every transition is moved up by 0.40 eV, which makes the least direct gap 1.51 eV, as in HSE06. That is also its band gap.", "The transition across r²SCAN+rVV10's least direct gap, at Γ, is allowed: its Kane energy 2|p|²/m is 7.27 eV, as a mean over polarisations (11 across c and 0.00 along c). That is summed over the 2 transitions within about 0.03 eV of the lowest. Another strong transition lies only 0.12 eV higher, and isn't counted.", "Some polarisation reaches 1 per μm at 1.53 eV, and at 1.65 eV all of them do, a spread of 0.12 eV. By axis, it is first reached at 1.53 eV across c and 1.65 eV along c.", "Up to 9 eV, the mean ε₂, smoothed by 0.1 eV, has peaks of 7.6 at 3.4 eV and 10 at 4.9 eV.", "Light of 589 nm lies above the direct gap, so the index there is the real part of a complex one, which we haven't tested and which can change fast with the wavelength. The mean index rises by 0.1191 from 656 to 486 nm, for an Abbe number of 16.5, which doesn't count, since the crystal absorbs at or near those wavelengths.", "Sunlight (AM1.5G) offers 28.8 mA/cm² above the band gap of 1.51 eV, of which a film 500 nm thick on a mirror, with no reflection at its front, absorbs 26.6. With only the radiative loss of a perfect absorber with that gap, a film's efficiency would be 29.6%.", "Spin–orbit coupling, which is left out, narrows the least direct gap by 0.24 eV, and may move the onsets by as much. The absorption at 589 nm could then be much stronger."]}, "run_times": {"this_property": ["HSE06 single point with band energies (8 atoms, 75 k-points, bands at 5 k-points): 47 s on 16 vCPUs (Intel Xeon).", "r²SCAN+rVV10 single point with independent-particle optics (8 atoms, 75 k-points, 119 bands, k·p interpolation between the k-points): 76 s on 4 vCPUs (Intel Xeon).", "r²SCAN+rVV10 single point with independent-particle optics (8 atoms, 75 k-points, 1 k-point for the optics, 14 empty bands): 47 s on 4 vCPUs (Intel Xeon).", "Together these used 21 vCPU-minutes."]}}